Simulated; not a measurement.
{"formula": "SrSnSb2", "space_group": "I4/mcm", "property": "electric field gradients and quadrupole couplings", "method": {"name": "r²SCAN+rVV10", "program": "dft", "known_error": "In our tests on 74 crystals, 83 quadrupole couplings of various elements lay typically 10% from the measured ones, and within 25% four times in five, though small ones can be far off."}, "notes": ["The gradients are for atoms at rest. Vzz is the tensor's principal value of largest size. A coupling is the size of eQVzz/h, for the isotope's tabulated quadrupole moment Q (Stone, IAEA, INDC(NDS)-0833, 2021).", "Spin–orbit coupling is left out, which can move the gradients at and beside Sn and Sb. In our tests it moved some heavy elements' by next to nothing, and Bi's in Bi₂Se₃ by over half."], "caution": "Some of these results are doubtful; see the notes after them.", "values": {"sites": {"Sr": {"Vzz_1e21_V_per_m2": 2.11, "asymmetry": 0.0, "isotope": "87Sr", "quadrupole_coupling_size_MHz": 15.6, "highest_NQR_line_MHz": 2.6}, "Sn": {"Vzz_1e21_V_per_m2": 0.4, "asymmetry": 0.0}, "Sb": {"Vzz_1e21_V_per_m2": -36.3, "asymmetry": 0.32, "Vzz_axis": "at right angles to c", "isotope": "121Sb", "quadrupole_coupling_size_MHz": 477, "highest_NQR_line_MHz": 140}}}, "structure": {"cell": {"a": 8.248, "c": 7.297}, "sites": [["Sr", "4a", 0, 0, 0.25], ["Sn", "4b", 0, 0.5, 0.25], ["Sb", "8h", 0.1907, 0.6907, 0]], "relaxed_in": "r²SCAN+rVV10", "starting_structure": "a calculated one from the Alexandria database"}, "ground_state": {"method": "r²SCAN+rVV10", "program": "dft", "energy_above_hull_meV_per_atom": 20, "magnetic_order": "none"}, "notes_on_the_results": {"notes": ["By Löwdin's projections, Sb's p orbital along the axis of Vzz holds 1.47 electrons, and the two across it 1.06 each on average. These counts move charge from anions to cations, so they compare only between sites with like neighbours, and to about 0.03 electron. In our tests such counts followed large changes of a gradient, but not always those of about 10%.", "At Sr and Sn, a coarser mesh of k-points may change the gradient by up to a quarter, or by 0.04 × 10²¹ V/m² where it is small."]}, "run_times": {"this_property": ["r²SCAN+rVV10 single point with electric field gradients, 2 runs (8 atoms): 9 s (768 k-points) and 11 s (12×12×12 k-mesh) on 16 vCPUs (AMD EPYC).", "r²SCAN+rVV10 single point (8 atoms, 7×7×7 k-mesh): 25 s on 4 vCPUs (AMD EPYC).", "Together these used 7.0 vCPU-minutes."]}}